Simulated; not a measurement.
{"formula": "HgMnF2", "space_group": "R-3m", "property": "band gap", "method": {"name": "HSE06, without phonons or spin–orbit coupling", "program": "dft", "known_error": "We have no test on such magnets, and in our tests on 44 magnetic insulators of 3d metals HSE06 missed the measured gap by 0.7 eV on average."}, "notes": ["The least direct gap is taken within one spin.", "HSE06's band edges were sought on its k-mesh, at points where the ground state's bands lie at or near their edges, and where its own levels pointed to a narrower gap. So a place that symmetry doesn't fix is usually taken from those bands, and is only rough.", "HSE06 can hold up moments and open a false gap in a compound that is really a metal, as many with one d electron or a mixed valence are.", "HSE06 with spin–orbit coupling isn't set up here for magnets.", "Spin–orbit coupling, which is left out, may change this gap.", "Coordinates of k are in the reciprocal axes of the conventional cell.", "The remaining notes are on the crystal's structure and ground state.", "r²SCAN+U+rVV10 can choose the wrong magnetic order, or give one to a crystal that really has none."], "caution": "The crystal's structure or ground state is in some doubt; see the notes after the results.", "values": {"band_gap_eV": 0.36, "gap_type": "indirect", "valence_top_at": "near k = (0.33, 0.33, 0)", "conduction_bottom_at": "zone-boundary point k = (0, 0, 1.5)", "least_direct_gap_eV": 1.44, "least_direct_gap_at": "zone-boundary point k = (0.5, 0, 0.5)", "band_gap_with_spin_orbit_eV": null, "sizes_of_the_largest_moments_within_atomic_spheres_μB": {"Mn": 4.29}}, "structure": {"cell": {"a": 3.309, "c": 24.287}, "sites": [["Hg", "3a", 0, 0, 0], ["Mn", "3b", 0, 0, 0.5], ["F", "6c", 0, 0, 0.1279]], "relaxed_in": "r²SCAN+U+rVV10 (U = 1.7 eV on Mn)", "starting_structure": "a calculated one from the Alexandria database"}, "ground_state": {"method": "r²SCAN+U+rVV10", "program": "dft", "energy_above_hull_meV_per_atom": 156, "band_gap_eV": 0.0, "band_gap_with_spin_orbit_eV": 0.0, "magnetic_order": "ferromagnetic", "kind_of_order_is_decided_in_this_method": false}, "notes_on_the_results": {"notes": ["Both edges belong to the majority spin.", "The remaining notes are on the crystal's structure and ground state.", "The crystal's strongest bonds, judged by their lengths, formed layers before its relaxation, and now form a three-dimensional network.", "The magnetic order is undecided, since the lowest states are too close to rank with confidence.", "The gap depends on the order: in r²SCAN+U+rVV10 and on the same k-points, another state, with opposed spins and no net moment, has a gap of 0.26 eV.", "The crystal comes out as a metal with its U, which suits insulators: a U favours moments, and an order of charges or orbitals that would open a gap can be missed."]}, "run_times": {"this_property": ["HSE06 single point with band energies, 2 runs (4 atoms, 256 k-points, spin-polarised): 19 s (bands at 5 k-points) and 33 s (bands at 4 k-points) on 16 vCPUs (Intel Xeon).", "PBEsol+U single point (4 atoms, 49 k-points, spin-polarised): 5 s on 4 vCPUs (Intel Xeon).", "HSE06 single point (4 atoms, 256 k-points, spin-polarised): 17 s on 16 vCPUs (Intel Xeon).", "Together these used 19 vCPU-minutes."]}}